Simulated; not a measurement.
{"material": "amorphous Ta₇₇Y₂₃ oxide", "nominal_atomic_percent": {"O": 69.42, "Ta": 23.55, "Y": 7.03}, "how_its_cells_were_made": "The learned potential PET-MAD-S 1.6 cooled 6 melts of about 98 atoms (starting temperature 4200 to 4400 K) at 93 to 98 K/ps, with its pressure corrected to DFT's, to 45% of their starting temperature, and then to 300 K in a few ps. VASP, in r²SCAN+rVV10 without spin, then relaxed each glass's atoms and volume at 0 K. Springs kept the hot anions from pairing. So fast a quench leaves more disorder than a real glass has, and the composition may really crystallise or unmix.", "cell": "Number 4 of 6. One cell's values scatter about the glass's.", "atoms_in_the_cell": {"O": 68, "Ta": 23, "Y": 7}, "structure": {"method": "A learned potential's quench, last relaxed in r²SCAN+rVV10 by our DFT code.", "cubic_cell_side_angstrom": 11.109, "positions_angstrom": {"O": [[4.47, 7.47, 7.45], [5.1, 5.19, 0.2], [1.08, 2.06, 2.44], [8.79, 0.09, 4.89], [9.83, 0.31, 7.19], [6.88, 7.19, 3.17], [1.92, 3.81, 4.43], [0.7, 1.27, 5.24], [0.84, 6.63, 0.92], [9.02, 8.73, 7.88], [4.27, 4.48, 8.22], [4.59, 3.34, 4.65], [2.15, 8.11, 4.4], [3.54, 7.21, 10.25], [2.91, 9.76, 10.08], [8.12, 9.5, 10.1], [3.64, 0.67, 1.63], [10.73, 7.34, 2.96], [3.12, 2.63, 6.84], [0.71, 4.42, 8.61], [5.12, 8.14, 5.18], [1.95, 0.94, 8.55], [5.11, 10.76, 8.31], [10.0, 6.45, 5.2], [0.13, 9.39, 5.97], [6.79, 3.23, 10.19], [3.99, 2.55, 10.71], [7.75, 0.49, 8.65], [8.77, 2.28, 0.94], [8.64, 8.85, 4.07], [1.44, 2.92, 10.84], [9.41, 5.28, 7.39], [1.66, 7.05, 7.06], [9.19, 3.0, 9.02], [10.01, 4.68, 11.01], [5.31, 9.6, 11.04], [1.22, 0.4, 0.42], [8.33, 4.99, 3.82], [0.11, 9.69, 9.13], [8.73, 6.54, 1.75], [4.93, 7.48, 1.47], [9.79, 6.7, 9.39], [3.8, 0.68, 4.51], [6.55, 10.18, 5.94], [7.65, 6.76, 5.46], [5.23, 5.46, 3.17], [7.21, 6.24, 8.42], [11.05, 10.43, 3.27], [10.9, 4.44, 2.7], [7.01, 4.42, 1.53], [6.21, 4.96, 6.02], [6.43, 8.69, 8.53], [2.51, 6.04, 2.84], [5.77, 2.26, 2.02], [2.34, 8.83, 1.58], [7.94, 3.05, 5.54], [5.85, 2.23, 7.14], [9.77, 0.54, 10.31], [5.68, 10.14, 2.92], [3.4, 3.5, 2.01], [6.68, 1.07, 4.06], [3.81, 5.9, 5.28], [7.05, 7.04, 10.9], [6.72, 0.78, 10.9], [10.3, 3.89, 5.37], [9.8, 2.0, 3.4], [3.4, 9.57, 6.53], [8.36, 10.84, 2.15]], "Ta": [[5.5, 3.35, 0.42], [8.51, 4.82, 5.74], [8.25, 1.88, 10.33], [10.46, 5.68, 1.4], [7.48, 10.36, 3.64], [9.46, 10.45, 8.71], [1.51, 7.57, 2.7], [10.11, 4.66, 9.08], [2.36, 2.09, 1.08], [3.46, 4.51, 3.62], [6.37, 10.41, 9.76], [8.89, 7.04, 3.75], [10.64, 10.83, 5.0], [3.05, 7.6, 6.04], [1.48, 10.79, 9.83], [4.81, 3.56, 6.58], [4.89, 0.74, 3.05], [3.81, 8.49, 0.36], [5.32, 9.29, 7.03], [0.17, 3.03, 4.09], [8.08, 7.56, 9.3], [6.48, 6.25, 1.46], [5.83, 6.46, 4.75]], "Y": [[2.6, 0.63, 6.29], [5.14, 6.2, 9.17], [10.36, 0.72, 1.63], [2.53, 3.19, 8.95], [7.76, 2.89, 3.07], [7.59, 1.09, 6.45], [10.65, 7.45, 6.99]]}}, "density": {"method": "The volume that VASP's r²SCAN+rVV10 gave after the learned potential's quench.", "known_error": "It was 4% from the measured density (root mean square) in 45 oxide glasses and dense films.", "g_per_cm3": 7.11}, "thermal_conductivity": {"method": "Calculated by the harmonic theory of Allen and Feldman, in r²SCAN+rVV10 without spin, by our plane-wave PAW DFT code. That relaxed the cell's atoms again at its volume, to 0.003 eV/Å, and found its force constants by perturbation theory, at 500 eV and Γ. They were interpolated to 4×4×4 wavevectors, with the long-ranged forces of the Born charges. A mode's diffusivity sums its couplings to the others by the heat flux, and we gave that sum's delta function a Gaussian's standard deviation of 1.1 meV, which is four spacings of the lower half of the modes. The modes have Bose–Einstein statistics, and the structure is frozen at every temperature. Anharmonicity, the long free paths of sound waves, any electrons' heat and a film's interfaces are left out.", "known_error": "It usually reads low, and it failed its check on films. For about 55 bulk oxide glasses at room temperature, it gave a median 0.8 of the measured value, and 0.65 to 1.1 for eight in ten. About a quarter of those were measured as diffusivities, which we multiplied by our own heat capacities. For 19 oxide and nitride films the median was 0.8 too, but that range was 0.5 to 1.6, and it predicted the changes between one laboratory's films no better than assuming none. In–Zn and In–Ga–Zn oxides read 0.45 to 0.75, and no oxide of Hf or Zr could be checked. Other temperatures are nearly unchecked, and the cold values can be much lower still, as Si₃N₄'s was at 100 K.", "at_300_k_w_per_m_k": 0.623, "along_x_y_and_z_at_300_k_w_per_m_k": [0.657, 0.614, 0.598], "by_temperature_w_per_m_k": {"100 K": 0.334, "150 K": 0.443, "200 K": 0.522, "250 K": 0.58, "300 K": 0.623, "400 K": 0.679, "500 K": 0.712, "600 K": 0.732}}, "dielectric_response": {"method": "Perturbation theory in r²SCAN+rVV10 by our DFT code, on a shifted 2×2×2 mesh, with the ions' part from the harmonic modes at Γ. One soft mode can dominate that part in a cell.", "known_error": "These weren't themselves checked against measurements. In 356 oxide cells both constants were a median 2% above those of a method in VASP, whose static constant erred by about 25% against measured oxides. That one was 1.6 to 1.8 times too high for five of nine films with much La or Zr, and only 0.4 to 0.6 of the four highest measured constants, those of Nb₂O₅, SrTa₂O₆, LaLuO₃ and a bismuth borate.", "electronic_dielectric_constant": 4.02, "static_dielectric_constant": 15.8, "mean_born_charges_e": {"O": -2.34, "Ta": 5.66, "Y": 4.14}}, "run_times": ["r²SCAN+rVV10 relaxation, perturbation theory with a field and Allen–Feldman sums in our DFT code (98 atoms): 584 s on 16 vCPUs (AMD EPYC)."]}